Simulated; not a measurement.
{"formula": "Dy3WO6(BO3)", "space_group": "P6_3", "property": "electronic permittivity and Born charges", "method": {"name": "HSE06 perturbation theory, with the ions held, on the structure from r²SCAN", "program": "our DFT code", "known_error": "In our tests of HSE06 on 19 crystals without moments, the electronic permittivity was typically 2% from the measured one, and at worst 35% too low, but no tested crystal had 4f in the core."}, "notes": ["The indices and the reflectance, at normal incidence, hold well below the gap and above the vibrations, and the polarisability is by Clausius and Mossotti's relation. A single permittivity is a mean over directions, and the single index and the reflectance follow from the mean electronic permittivity. The principal indices are listed lowest first, and the birefringence is their spread.", "Tensors have x along a and y in the plane of a and b, and a Born tensor is that of the atom at its site's listed position, with a row for each direction of the field. An element's sites are numbered in the structure's order.", "The structure's stability wasn't tested in HSE06.", "The values leave out spin–orbit coupling.", "The remaining notes are on the crystal's structure and ground state.", "Dy is calculated as trivalent, with its 4f electrons held in the core, so their moment and levels are left out. Its PAW file is pslibrary's, regenerated with an added f projector that was set by agreement with VASP.", "The gap in r²SCAN is usually too narrow, but the 4f levels that are left out, above all Pr's and Tb's, can really lie inside a wide gap, and make the real one narrower still.", "The ground state's values with spin–orbit coupling are our DFT code's without it, plus the changes that VASP finds in r²SCAN, since our DFT code can't add it with our PAW files that hold 4f electrons in the core."], "caution": "Some of these results are doubtful; see the notes after them.", "values": {"electronic_permittivity": 3.92, "refractive_index": 1.98, "principal_refractive_indices": [1.973, 1.973, 1.996], "birefringence": 0.024, "reflectance_below_the_gap": 0.108, "electronic_polarisability_Å3_per_formula_unit": 19.4, "electronic_permittivity_tensor": [[3.89, 0, 0], [0, 3.89, 0], [0, 0, 3.98]], "born_charges_e": [{"site": "Dy", "mean": 3.96, "tensor": [[3.88, 0.39, -0.02], [0.42, 4.04, -0.08], [-0.15, 0.37, 3.97]]}, {"site": "W", "mean": 6.29, "tensor": [[5.8, 0.12, 0], [-0.12, 5.8, 0], [0, 0, 7.28]]}, {"site": "B", "mean": 2.22, "tensor": [[2.83, -0.07, 0], [0.07, 2.83, 0], [0, 0, 1.0]]}, {"site": "O1", "mean": -2.09, "tensor": [[-2.03, 0.19, -0.21], [0.03, -2.62, 0.26], [-0.26, 0.22, -1.6]]}, {"site": "O2", "mean": -2.32, "tensor": [[-2.55, -0.21, -0.55], [-0.13, -1.9, -0.37], [-0.65, -0.37, -2.51]]}, {"site": "O3", "mean": -2.39, "tensor": [[-3.01, 0.29, 0.91], [0.39, -1.55, -0.94], [0.85, -0.73, -2.62]]}]}, "structure": {"cell": {"a": 8.443, "c": 5.335}, "sites": [["Dy", "6c", 0.083, 0.358, 0], ["W", "2b", "1/3", "2/3", 0.458], ["B", "2a", 0, 0, 0.3348], ["O", "6c", 0.0543, 0.182, 0.3444], ["O", "6c", 0.1328, 0.6183, 0.2234], ["O", "6c", 0.1974, 0.7321, 0.6661]], "relaxed_in": "r²SCAN", "starting_structure": "a calculated one from the Materials Project"}, "ground_state": {"method": "r²SCAN", "program": "our DFT code", "energy_above_hull_meV_per_atom": 9, "magnetic_order_without_4f_moments": "none"}, "notes_on_the_results": {"notes": ["The field's k-mesh was a little too coarse. So HSE06's response is corrected by two thirds of the change that r²SCAN shows from that mesh to a converged one, since HSE06's electronic permittivity changed by about that share in our tests. Uncorrected, the mean electronic permittivity is 3.91."]}, "run_times": {"this_property": ["Our DFT code, HSE06 single point (28 atoms, 12 k-points): 88 s on 16 vCPUs (AMD EPYC).", "Our DFT code, HSE06 DFPT permittivity and Born charges with their ground state (28 atoms, 12 k-points): 9.8 min on 16 vCPUs (AMD EPYC).", "Our DFT code, r²SCAN DFPT permittivity and Born charges with their ground state, 2 runs (28 atoms): 70 s (12 k-points) and 1.9 min (45 k-points) on 16 vCPUs.", "Together these used 3.8 vCPU-hours."]}}